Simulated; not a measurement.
{"formula": "BaCa2Cu", "space_group": "Cmcm", "property": "optical response and colour of a metal", "method": {"name": "r²SCAN", "program": "dft", "known_error": "In our tests on 21 metals, its reflectance near 633 nm missed the measured one by 4 percentage points in the median, but by 19 to 28 in copper, TiN and AuAl₂, and in an earlier test by 38 in VN."}, "notes": ["The spectrum is that of independent particles, without local fields or spin–orbit coupling. The free electrons' damping isn't calculated, but taken as 0.1 eV. The transitions between bands are smeared by 0.1 eV, and their lifetimes, which would smooth peaks and dips, are left out.", "A reflectance is a flat surface's at normal incidence, and the colour is that of its mirror reflection in daylight. They and ε are means over polarisations. The film is free-standing and has that mean ε, and the sunlight is AM1.5G. The sphere is far smaller than the wavelength, and a value for a range is a mean over photon energy.", "r²SCAN puts the filled d bands of Cu too high, so any transitions from them begin too low, in a true metal by some tenths of an eV.", "The lowest plasmon is taken as the first energy at which ε₁ rises through zero with an ε₂ under 2, or under 5 if that zero is sharp. The strongest peak of energy loss can lie far higher. Over 8 eV ε₁ often grazes zero, so the plasmon can be many eV wide, and another zero could have counted. Its energy hasn't been tested against measurement."], "values": {"unscreened_plasma_energy_of_free_electrons_eV": 2.49, "least_unscreened_plasma_energy_over_polarisations_eV": 2.06, "polarisation_of_plasmon_and_onset": "along c", "lowest_plasmon_eV": 8.4, "interband_onset_eV": null, "reflectance_percent": {"450 nm": 53, "550 nm": 63, "633 nm": 65, "650 nm": 66}, "permittivity_at_633_nm": {"ε1": -7.8, "ε2": 7.6}, "interband_ε2": {"0.5 eV": 74, "0.75 eV": 41, "1 eV": 28, "1.25 eV": 21, "1.5 eV": 15, "2 eV": 7.3, "3 eV": 3.5, "5 eV": 2.7}, "plasmonic_quality_−ε1/ε2_at_633_nm": 1.0, "colour_CIELAB": {"L*": 84, "a*": -4, "b*": 9, "C*": 10}, "sunlight_absorbed_by_an_opaque_piece_percent": 35, "daylight_through_a_10_nm_film_percent": 51, "width_of_hyperbolic_range_eV": 0.0, "absorption_of_a_small_sphere_in_water_um2_per_um3": {"400 to 700 nm": 53, "700 to 1350 nm": 6.7}, "mean_interband_ε2_from_800_to_2500_nm": 33}, "structure": {"cell": {"a": 4.147, "b": 13.318, "c": 10.957}, "sites": [["Ba", "4c", 0, 0.0898, 0.25], ["Ca", "8f", 0, 0.3557, 0.0736], ["Cu", "4c", 0, 0.7777, 0.25]], "relaxed_in": "r²SCAN", "starting_structure": "a calculated one from the Alexandria database"}, "ground_state": {"method": "r²SCAN", "program": "dft", "energy_above_hull_meV_per_atom": 84, "magnetic_order": "none"}, "notes_on_the_results": {"notes": ["The free electrons' plasma energy is 2.49 eV (2.1 along a, 2.5 along b and 2.8 along c). The plasmon is given for light polarised along c, where the crystal conducts best. That polarisation's ε₁ first rises through zero at 4.14 eV, but with an ε₂ of 2.5 that is too damped to count as a plasmon. With such a loss a zero counts only if its width is under a fifth of its energy, and this one's width is 1.69 eV. The lowest zero that is sharp, or has little loss, is the plasmon at 8.40 eV.", "For light polarised along c, the ε₂ of the transitions between bands is already over 1 at 0.3 eV, the lowest energy that is looked at, so no onset is given. A clear window, in which it stays under 1 just above the plasmon, is looked for only where the plasmon lies under 5 eV.", "At 633 nm, depending on the polarisation, it reflects 67% along a, 62% along b and 67% along c, a contrast of 5 points.", "Between 0.5 and 5 eV, a small sphere of it in water absorbs with its most prominent peak at 2.72 eV, where its cross-section for each volume is 96 μm² per μm³ and ε is −3.3 + 2.7i for the polarisation that absorbs most. The sphere's plasmon needs ε₁ near −3.5 and a small ε₂.", "From 4.15 eV to 4.68 eV, ε₁ is negative for one polarisation and positive for another. But to count as hyperbolic it has to be larger in size than ε₂ in both, and no such range is 0.05 eV wide. Within that stretch it comes nearest at 4.24 eV, where ε is −0.75 + 2.5i along a, −0.58 + 3.3i along b and 0.20 + 2.7i along c."]}, "run_times": {"this_property": ["r²SCAN single point with independent-particle optics (8 atoms, 192 k-points, 160 bands, k·p interpolation between the k-points): 2.7 min on 4 vCPUs (AMD EPYC)."]}}